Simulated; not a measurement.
{"formula": "Ba4PdAu", "space_group": "P4/mmm", "property": "optical response and colour of a metal", "method": {"name": "r²SCAN", "program": "dft", "known_error": "In our tests on 21 metals, its reflectance near 633 nm missed the measured one by 4 percentage points in the median, but by 19 to 28 in copper, TiN and AuAl₂, and in an earlier test by 38 in VN."}, "notes": ["The spectrum is that of independent particles, without local fields or spin–orbit coupling. The free electrons' damping isn't calculated, but taken as 0.1 eV. The transitions between bands are smeared by 0.1 eV, and their lifetimes, which would smooth peaks and dips, are left out.", "A reflectance is a flat surface's at normal incidence, and the colour is that of its mirror reflection in daylight. They and ε are means over polarisations. The film is free-standing and has that mean ε, and the sunlight is AM1.5G. The sphere is far smaller than the wavelength, and a value for a range is a mean over photon energy. The dip is the lowest clear local minimum from 390 to 750 nm, and its place is only rough.", "The lowest plasmon is taken as the first energy at which ε₁ rises through zero with an ε₂ under 2, or under 5 if that zero is sharp. The strongest peak of energy loss can lie far higher. Over 8 eV ε₁ often grazes zero, so the plasmon can be many eV wide, and another zero could have counted. Its energy hasn't been tested against measurement."], "caution": "The crystal's structure or ground state is in some doubt; see the notes after the results.", "structure": {"cell": {"a": 5.549, "c": 7.833}, "sites": [["Ba", "4i", 0, 0.5, 0.2454], ["Pd", "1a", 0, 0, 0], ["Au", "1d", 0.5, 0.5, 0.5]], "relaxed_in": "r²SCAN", "starting_structure": "a calculated one from the Alexandria database"}, "values": {"unscreened_plasma_energy_of_free_electrons_eV": 2.68, "polarisation_of_plasmon_and_onset": "none, as they are those of the mean ε", "lowest_plasmon_eV": 8.08, "interband_onset_eV": null, "reflectance_percent": {"450 nm": 18, "550 nm": 40, "633 nm": 60, "650 nm": 63}, "permittivity_at_633_nm": {"ε1": -4.5, "ε2": 4.1}, "dip_in_reflectance": {"wavelength_nm": 470, "reflectance_percent": 13}, "interband_ε2": {"0.5 eV": 42, "0.75 eV": 27, "1 eV": 33, "1.25 eV": 23, "1.5 eV": 12, "2 eV": 3.9, "3 eV": 6.1, "5 eV": 5.1}, "plasmonic_quality_−ε1/ε2_at_633_nm": 1.1, "colour_CIELAB": {"L*": 70, "a*": 18, "b*": 35, "C*": 39}, "sunlight_absorbed_by_an_opaque_piece_percent": 45, "daylight_through_a_10_nm_film_percent": 73, "width_of_hyperbolic_range_eV": 0.0, "absorption_of_a_small_sphere_in_water_um2_per_um3": {"400 to 700 nm": 35, "700 to 1350 nm": 7.1}, "mean_interband_ε2_from_800_to_2500_nm": 26}, "ground_state": {"method": "r²SCAN", "program": "dft", "energy_above_hull_meV_per_atom": 31, "magnetic_order": "none"}, "notes_on_the_results": {"notes": ["The free electrons' plasma energy is 2.68 eV (2.6 across c and 2.8 along c). The mean ε₁ first rises through zero at 0.88 eV, but with an ε₂ of 29 that is too damped to count as a plasmon. The lowest zero that is sharp, or has little loss, is the plasmon at 8.08 eV.", "Up to 8 eV, the mean ε₂ of the transitions between bands has local peaks of 7.2 at 3.2 eV and 6.3 at 4.5 eV. It is already over 1 at 0.3 eV, the lowest energy that is looked at, so no onset is given. A clear window, in which it stays under 1 just above the plasmon, is looked for only where the plasmon lies under 5 eV.", "Between 0.5 and 5 eV, a small sphere of it in water absorbs with its most prominent peak at 2.15 eV, where its cross-section for each volume is 76 μm² per μm³ and ε is −2.7 + 2.8i for the polarisation that absorbs most. The sphere's plasmon needs ε₁ near −3.5 and a small ε₂.", "From 4.49 eV to 4.73 eV, ε₁ is negative for one polarisation and positive for another, and that is the widest of several such stretches. But to count as hyperbolic it has to be larger in size than ε₂ in both, and no such range is 0.05 eV wide. Within that stretch it comes nearest at 4.53 eV, where ε is −0.36 + 6.1i across c and 0.36 + 6.2i along c.", "The remaining notes are on the crystal's structure and ground state.", "Another structure of this formula, one from Alexandria in space group C2/c, lies 7 meV per atom below the crystal."]}, "run_times": {"this_property": ["r²SCAN single point with independent-particle optics (6 atoms, 256 k-points, 129 bands, k·p interpolation between the k-points): 1.8 min on 4 vCPUs (Intel Xeon)."]}}